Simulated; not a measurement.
{"formula": "Cu2FeO2(BO3)", "space_group": "P2_1/c", "property": "band gap", "method": {"name": "HSE06, without phonons or spin–orbit coupling", "program": "dft", "known_error": "In our tests on 44 magnetic insulators of 3d metals, HSE06 missed the measured gap, mostly an edge of absorption, by 0.7 eV on average, and was usually too wide."}, "notes": ["Whether the gap is direct is judged in the zone of the magnetic cell, which is twice as large as the crystal's primitive cell and folds its bands.", "Excitations within a partly filled d shell can absorb light far below this gap.", "The remaining notes are on the crystal's structure and ground state.", "r²SCAN binds monovalent Cu in oxides too weakly against divalent Cu and the metal, by about 0.1 eV for each Cu atom in our test against measurement. So it makes Cu₂O unstable against CuO and Cu, though the real one is stable.", "r²SCAN+U can choose the wrong magnetic order, or give one to a crystal that really has none."], "caution": "The crystal's structure or ground state is in some doubt; see the notes after the results.", "values": {"band_gap_eV": 3.16, "gap_type": "indirect", "least_direct_gap_eV": 3.19, "sizes_of_the_largest_moments_within_atomic_spheres_μB": {"Fe": 4.05, "Cu": 0.75, "O": 0.12}}, "structure": {"cell": {"a": 3.087, "b": 12.058, "c": 9.624, "beta": 97.89}, "sites": [["Cu", "2a", 0, 0, 0], ["Cu", "2d", 0.5, 0, 0.5], ["Cu", "4e", 0.0716, 0.2221, 0.4858], ["Fe", "4e", 0.4149, 0.6202, 0.2697], ["B", "4e", 0.4516, 0.6308, 0.7375], ["O", "4e", 0.0246, 0.1464, 0.095], ["O", "4e", 0.1319, 0.0907, 0.3665], ["O", "4e", 0.339, 0.7307, 0.6759], ["O", "4e", 0.4604, 0.5369, 0.657], ["O", "4e", 0.438, 0.1271, 0.6197]], "relaxed_in": "r²SCAN+U (U = 2.5 eV on Fe)", "starting_structure": "a calculated one from the Materials Project"}, "ground_state": {"method": "r²SCAN+U", "program": "dft", "energy_above_hull_meV_per_atom": 32, "band_gap_eV": 1.17, "magnetic_order": "antiferromagnetic"}, "notes_on_the_results": {"notes": ["The remaining notes are on the crystal's structure and ground state.", "A non-collinear magnetic order, of which none was calculated, is likely to be lower.", "In its magnetic order, a distortion shifts atoms by up to 0.02 Å, which is averaged out in the structure that is given."]}, "run_times": {"this_property": ["HSE06 single point with band energies (72 atoms, 6 k-points, bands at 6 k-points, spin-polarised): 1.8 min on 32 vCPUs (AMD EPYC)."]}}